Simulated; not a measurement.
{"material": "amorphous Al₇₅La₁₈Hf₇ oxide", "family": "amorphous high-κ oxides", "design": {"base": "Al", "second": "Hf", "second_percent": 7, "third": "La", "third_percent": 18, "fourth": null, "fourth_percent": 0, "nitrogen": 0}, "nominal_atomic_percent": {"Al": 29.59, "Hf": 2.76, "La": 7.1, "O": 60.55}, "method": "One cell of this glass, which learned potentials quenched from the melt and DFT then relaxed. One cell's values scatter about the glass's. Springs kept the hot anions from pairing. So fast a quench leaves more disorder than a real glass has, and the composition may really crystallise or unmix. VASP then calculated the cells in r²SCAN+rVV10 at one k-point, without spin. A cell counts as relaxed if no force is over 0.15 eV/Å. A learned potential proposes how the ions follow a strain or a field, and directions in which it slides are pinned. That can leave one cell's modulus a fifth too high. The moduli are Voigt's averages, an upper bound. Neighbours are counted within 1.32 times the cation's usual distance to its three nearest anions, and their means are over the cations. The mean bond length averages each kind of bond's median. The formation energy is from the elements' crystals and molecules, whose runs had their own cutoff and k-meshes, with no correction. The electrons' responses are plain r²SCAN's. The spectrum is of independent electrons on a finer mesh, with the empty bands raised by HSE06's shift. Tauc's line is fitted where α is 30,000 to 200,000 per cm, and no gap is given where it ends well below the cells' lowest transitions. The index is at 633 nm, from ε∞ in a finite field, with that spectrum's dispersion.", "check_against_measurements": {"summary": "Against measurements on dense films and bulk glasses of oxides and oxynitrides, this method's mean error, and its root-mean-square error in a change, were: density 1% low and 5% (45 cases); Young's modulus 18% low and 21% (29 cases); index 1% high and 3% (34 cases); dielectric constant κ 3% low and 37% (76 cases); Tauc gap 13% low and 23% (31 cases, and 1 with no value). Over amorphous materials of all sorts, they were 1% high and 2% for 50 bond lengths, and 1% high and 13% for 53 coordination numbers. No formation energy or thermal conductivity was compared.", "properties": {"density": {"bar": "met", "least_change_taken_as_resolved": "12%"}, "Young's modulus": {"bar": "missed, with an error in a change of 21% (23% among films), against a bar of 11% and 64% for predicting no change", "least_change_taken_as_resolved": "26%"}, "refractive index": {"bar": "missed, with an error in a change of 4.1% among films, against a bar of 3.5% and 19% for predicting no change", "least_change_taken_as_resolved": "7%"}, "dielectric constant κ": {"bar": "missed, with an error in a change of 37% (45% among films), against a bar of 15% and 90% for predicting no change", "least_change_taken_as_resolved": "57%"}, "Tauc gap": {"bar": "missed, with an error in a change of 23%, against a bar of 9% and 39% for predicting no change", "least_change_taken_as_resolved": "26%"}, "mean bond length": {"bar": "missed, with an error in a change of 2.7% among films, against a bar of 2% and 22% for predicting no change", "least_change_taken_as_resolved": "4%"}, "mean coordination number": {"bar": "missed, with an error in a change of 13% (15% among films), against a bar of 10% and 69% for predicting no change", "least_change_taken_as_resolved": "17%"}}}, "atoms_in_the_cell": {"Al": 29, "Hf": 3, "La": 7, "O": 60}, "density_g_per_cm3": 4.431, "youngs_modulus_gpa": 120.451, "mean_coordination": 5.026, "mean_bond_length_angstrom": 2.002, "formation_energy_ev_per_atom": -3.381, "static_dielectric_constant": 11.535, "refractive_index": 1.785, "tauc_gap_ev": 6.028, "bulk_modulus_gpa": 79.501, "shear_modulus_gpa": 48.278, "electronic_dielectric_constant": 3.128, "hse06_gap_between_levels_at_gamma_ev": 5.391, "failures": [], "structure_from_the_learned_potential": {"cubic_cell_side_angstrom": 10.712, "positions_angstrom": {"Al": [[2.138, 8.862, 2.513], [7.607, 8.506, 3.007], [3.12, 6.874, 0.011], [10.394, 6.875, 3.358], [1.191, 3.569, 8.71], [9.903, 10.6, 7.663], [2.699, 9.452, 5.831], [8.296, 1.042, 2.107], [10.273, 8.763, 5.613], [0.008, 0.431, 4.635], [4.849, 0.387, 6.234], [8.346, 7.759, 9.385], [10.593, 2.79, 6.278], [0.52, 9.021, 10.035], [7.482, 4.969, 4.238], [6.176, 8.586, 0.197], [3.022, 1.742, 10.158], [7.022, 0.182, 8.821], [1.963, 1.198, 2.13], [1.831, 4.782, 2.055], [10.171, 9.702, 2.374], [4.046, 7.733, 8.262], [2.654, 1.94, 5.021], [5.548, 7.993, 5.535], [0.016, 0.93, 10.482], [6.719, 5.992, 7.214], [5.687, 1.2, 0.551], [0.126, 5.97, 10.363], [3.568, 9.707, 10.643]], "Hf": [[7.815, 5.601, 1.316], [4.621, 6.518, 2.662], [10.265, 3.382, 3.301]], "La": [[9.89, 5.686, 6.881], [5.049, 3.089, 3.291], [3.55, 5.204, 6.444], [7.627, 1.837, 5.944], [4.875, 10.181, 3.234], [4.915, 4.324, 9.829], [8.594, 3.074, 9.612]], "O": [[1.614, 1.359, 0.41], [3.643, 3.352, 5.273], [0.452, 5.362, 2.981], [1.689, 5.758, 0.523], [9.48, 8.946, 7.163], [2.87, 10.212, 1.583], [0.687, 0.217, 2.944], [7.283, 9.259, 9.5], [0.297, 10.442, 9.01], [5.611, 4.682, 7.558], [2.826, 3.218, 9.231], [0.489, 8.21, 2.504], [5.607, 1.08, 4.795], [9.52, 5.138, 0.402], [3.392, 4.925, 2.83], [6.723, 3.529, 4.8], [2.828, 8.153, 7.076], [9.636, 9.661, 4.234], [3.564, 0.27, 9.479], [8.333, 9.935, 2.138], [3.099, 0.634, 6.131], [10.583, 9.97, 0.646], [10.144, 7.607, 9.827], [6.334, 5.426, 2.901], [0.895, 2.073, 4.801], [6.575, 1.445, 2.068], [8.714, 7.138, 2.792], [4.625, 6.699, 4.735], [3.462, 6.196, 8.948], [9.977, 1.039, 6.246], [0.941, 9.87, 5.725], [5.334, 10.179, 0.666], [6.94, 4.209, 0.262], [9.136, 1.641, 3.594], [3.217, 1.439, 3.38], [8.049, 6.41, 8.287], [2.163, 8.445, 10.24], [4.619, 8.32, 9.909], [0.087, 2.376, 9.351], [4.613, 9.444, 5.767], [6.095, 0.527, 7.39], [4.588, 5.958, 0.648], [1.256, 3.655, 6.956], [6.738, 8.719, 4.487], [6.614, 1.534, 9.871], [9.308, 1.605, 0.761], [4.291, 2.27, 0.641], [8.565, 0.784, 8.34], [9.113, 3.41, 7.316], [0.409, 5.147, 8.878], [10.543, 7.121, 5.098], [8.594, 4.434, 2.907], [5.552, 7.366, 7.225], [6.068, 8.145, 2.042], [9.956, 4.018, 5.112], [1.305, 3.075, 2.245], [7.42, 7.22, 0.105], [2.866, 9.093, 4.06], [3.183, 7.65, 1.773], [7.611, 5.97, 5.68]]}}, "structure_relaxed_by_dft": {"cubic_cell_side_angstrom": 10.679, "positions_angstrom": {"Al": [[2.136, 8.835, 2.504], [7.616, 8.492, 3.04], [3.14, 6.854, 0.017], [10.378, 6.837, 3.341], [1.187, 3.552, 8.661], [9.886, 10.567, 7.611], [2.656, 9.436, 5.823], [8.267, 1.033, 2.094], [10.229, 8.729, 5.574], [10.611, 0.452, 4.565], [4.79, 0.412, 6.266], [8.328, 7.741, 9.369], [10.521, 2.799, 6.239], [0.539, 8.983, 9.962], [7.502, 4.952, 4.231], [6.177, 8.562, 0.228], [3.015, 1.717, 10.097], [7.007, 0.186, 8.811], [1.957, 1.186, 2.102], [1.846, 4.751, 2.041], [10.139, 9.651, 2.317], [4.031, 7.727, 8.253], [2.612, 1.942, 5.005], [5.534, 7.996, 5.547], [0.016, 0.914, 10.419], [6.7, 5.98, 7.2], [5.672, 1.2, 0.565], [0.14, 5.948, 10.34], [3.572, 9.667, 10.619]], "Hf": [[7.792, 5.575, 1.317], [4.625, 6.515, 2.665], [10.25, 3.357, 3.27]], "La": [[9.85, 5.685, 6.868], [5.032, 3.094, 3.296], [3.502, 5.201, 6.422], [7.571, 1.836, 5.949], [4.855, 10.157, 3.254], [4.894, 4.303, 9.79], [8.579, 3.081, 9.596]], "O": [[1.613, 1.336, 0.378], [3.609, 3.346, 5.272], [0.47, 5.322, 2.977], [1.707, 5.736, 0.524], [9.436, 8.913, 7.121], [2.864, 10.186, 1.579], [0.671, 0.204, 2.908], [7.261, 9.232, 9.484], [0.331, 10.402, 8.937], [5.609, 4.662, 7.547], [2.824, 3.184, 9.157], [0.495, 8.162, 2.464], [5.548, 1.103, 4.82], [9.511, 5.112, 0.424], [3.392, 4.916, 2.838], [6.715, 3.53, 4.797], [2.8, 8.153, 7.08], [9.573, 9.584, 4.175], [3.589, 0.25, 9.432], [8.301, 9.895, 2.09], [3.043, 0.647, 6.129], [10.545, 9.928, 0.6], [10.125, 7.569, 9.787], [6.332, 5.41, 2.907], [0.856, 2.094, 4.754], [6.546, 1.442, 2.09], [8.686, 7.089, 2.82], [4.62, 6.705, 4.734], [3.457, 6.178, 8.922], [9.92, 1.049, 6.203], [0.899, 9.866, 5.679], [5.324, 10.147, 0.688], [6.913, 4.188, 0.261], [9.124, 1.581, 3.592], [3.193, 1.439, 3.373], [8.02, 6.379, 8.29], [2.175, 8.416, 10.202], [4.621, 8.271, 9.91], [0.095, 2.348, 9.285], [4.582, 9.437, 5.781], [6.048, 0.561, 7.407], [4.606, 5.932, 0.657], [1.229, 3.664, 6.905], [6.724, 8.735, 4.507], [6.621, 1.538, 9.868], [9.301, 1.61, 0.767], [4.266, 2.258, 0.632], [8.554, 0.77, 8.321], [9.069, 3.41, 7.296], [0.412, 5.124, 8.855], [10.55, 7.09, 5.077], [8.571, 4.384, 2.883], [5.538, 7.359, 7.227], [6.064, 8.125, 2.072], [9.876, 4.024, 5.077], [1.315, 3.048, 2.204], [7.425, 7.211, 0.133], [2.848, 9.056, 4.059], [3.199, 7.643, 1.76], [7.591, 5.973, 5.667]]}}, "run_times": ["melt and quench on the learned potential PET-MAD-S 1.6 (with VASP's single points, to correct its pressure), 6 runs (96 to 99 atoms): 6,778 to 10,557 s each on 4 vCPUs (AMD EPYC).", "r²SCAN+rVV10 relaxation in VASP, 6 runs (96 to 99 atoms): 262 to 1,161 s each on 16 vCPUs (AMD EPYC, Intel Xeon).", "r²SCAN response to a field in VASP, 4 runs (96 to 99 atoms): 1,469 to 3,063 s each on 16 vCPUs (AMD EPYC).", "r²SCAN+rVV10 force constants in VASP, 4 runs (96 to 99 atoms): 520 to 997 s each on 16 vCPUs (AMD EPYC, Intel Xeon).", "r²SCAN+rVV10 elastic constants in VASP, 6 runs (96 to 99 atoms): 755 to 1,351 s each on 16 vCPUs (AMD EPYC).", "HSE06 levels in VASP, 4 runs (96 to 99 atoms): 114 to 240 s each on 16 vCPUs (AMD EPYC, Intel Xeon).", "r²SCAN optical spectrum in VASP, 4 runs (96 to 99 atoms): 716 to 1,004 s each on 16 vCPUs (AMD EPYC)."]}